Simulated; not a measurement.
{"formula": "Zr3FeIr2", "space_group": "Cmmm", "property": "Mössbauer parameters", "of": {"nucleus": "193Ir"}, "method": {"name": "r²SCAN", "program": "dft", "known_error": "These runs use the DFT code's usual PAW data, as the ground state did."}, "notes": ["The hyperfine field rests on the calculated magnetic order, leaves out its orbital and dipolar parts, which can be as large, and isn't given as a value. It has hardly been tested at this nucleus, and may be several times off.", "Spin–orbit coupling is left out, which can move the gradients at and beside Ir. In our tests it moved some heavy elements' by next to nothing, and Bi's in Bi₂Se₃ by over half.", "The gradients are those of the magnetic state, whose order, uneven filling of the orbitals or slight distortion can give a site a gradient or an asymmetry that the structure's symmetry forbids.", "The remaining notes are on the crystal's structure and ground state.", "r²SCAN puts the magnetic metals Cr, Fe and Co too low in energy beside many of their compounds, so one that has been made can seem unstable, most of all where that element is among its competing phases.", "r²SCAN can give a metal moments that are too large, or that the real one lacks, and can choose the wrong order."], "caution": "Some of these results are doubtful; see the notes after them.", "structure": {"cell": {"a": 4.619, "b": 13.871, "c": 6.531}, "sites": [["Zr", "4k", 0, 0, 0.247], ["Zr", "8n", 0, 0.331, 0.2445], ["Fe", "4i", 0, 0.1649, 0], ["Ir", "2b", 0.5, 0, 0], ["Ir", "2c", 0.5, 0, 0.5], ["Ir", "4j", 0, 0.1646, 0.5]], "relaxed_in": "r²SCAN", "starting_structure": "a calculated one from the Alexandria database"}, "values": {"sites": {"Ir1": {"isomer_shift_mm_per_s": 2.03, "quadrupole_splitting_mm_per_s": 2.61, "Vzz_1e21_V_per_m2": 16.8, "asymmetry": 0.19, "Vzz_axis": "along c", "contact_hyperfine_field_T": null}, "Ir2": {"isomer_shift_mm_per_s": 1.35, "quadrupole_splitting_mm_per_s": -0.18, "Vzz_1e21_V_per_m2": -1.19, "asymmetry": 0.11, "Vzz_axis": "along b", "contact_hyperfine_field_T": null}, "Ir3": {"isomer_shift_mm_per_s": 1.75, "quadrupole_splitting_mm_per_s": -2.17, "Vzz_1e21_V_per_m2": -14.1, "asymmetry": 0.08, "Vzz_axis": "along c", "contact_hyperfine_field_T": null}}, "mean_isomer_shift_mm_per_s": 1.72}, "ground_state": {"method": "r²SCAN", "program": "dft", "energy_above_hull_meV_per_atom": 78, "magnetic_order": "ferromagnetic", "kind_of_order_is_decided_in_this_method": false}, "notes_on_the_results": {"notes": ["The parameters are for atoms at rest. Velocities are for the γ ray of 73 keV. The splitting has the sign of eQVzz, for the ground level's tabulated quadrupole moment Q of +751 mb (Stone, IAEA, INDC(NDS)-0833, 2021). A site's number counts its element's sites in the structure's order.", "At Ir1 the calculation gives a contact hyperfine field of +77.1 T, counted as positive along the crystal's net spin moment.", "At Ir2, a coarser mesh of k-points changes the quadrupole splitting by 0.01 mm/s.", "At Ir2 the calculation gives a contact hyperfine field of +37.0 T, counted as positive along the crystal's net spin moment.", "At Ir3 the calculation gives a contact hyperfine field of +64.8 T, counted as positive along the crystal's net spin moment.", "By Löwdin's projections in the DFT code, Ir1's d orbitals hold 7.96 electrons, and dxy + dx²−y² − (dxz + dyz)/2 − dz² is −0.05, with z along the axis of Vzz; Ir2's d orbitals hold 8.08 electrons, and dxy + dx²−y² − (dxz + dyz)/2 − dz² is 0.00, with z along the axis of Vzz; Ir3's d orbitals hold 8.03 electrons, and dxy + dx²−y² − (dxz + dyz)/2 − dz² is +0.04, with z along the axis of Vzz. These counts move charge from anions to cations, so they compare only between sites with like neighbours, and to about 0.03 electron. A positive imbalance makes Vzz more positive, but uneven p orbitals, which aren't counted, often outweigh it.", "The isomer shift is against Ir metal, from the density at the nucleus by a straight line that is fitted to the measured shifts of 7 sites. So few sites make the known error itself unsure, and five of them are complex ions, which we calculated in salts of our own choice.", "The remaining notes are on the crystal's structure and ground state.", "The magnetic order is undecided, since the lowest states are too close to rank with confidence."]}, "run_times": {"this_property": ["r²SCAN single point with electric field gradients (12 atoms, 900 k-points, spin-polarised): 2.6 min on 16 vCPUs (Intel Xeon).", "r²SCAN single point with electric field gradients on a coarser k-mesh as a check (12 atoms, 432 k-points, spin-polarised): 5.9 min on 4 vCPUs (Intel Xeon).", "r²SCAN single point (12 atoms, 432 k-points, spin-polarised): 49 s on 16 vCPUs (Intel Xeon).", "Together these used 79 vCPU-minutes."]}}